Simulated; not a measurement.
{"formula": "PbC10N2H8Br2", "space_group": "C2/m", "property": "Seebeck coefficient against doping and temperature", "of": {"carriers": "holes"}, "method": {"name": "Boltzmann equation at a constant relaxation time, on HSE06's bands with spin–orbit coupling, as our own script fitted them to its levels and r²SCAN's", "program": "The DFT code and BoltzTraP2 26.3.1", "known_error": "In our only tests with gaps over 1 eV in r²SCAN, on three oxides and TiCoSb, whose gaps reach 2.2 eV, it fell short of all 14 measured coefficients, typically by a third. Our checks add no k-points between the lines that a note describes, so a value can occasionally be off by several times what they show, above all where many bands cross near an edge, as in a supercell."}, "notes": ["Each mass is that of one parabolic band with as many holes and the same conductivity or Seebeck coefficient.", "The values without an axis are for grains of all orientations side by side. In so low a symmetry the axes are the conductivity's principal ones, which are found anew at each doping and temperature.", "While one sign of carrier conducts, the coefficient depends on how the relaxation time changes with energy, and not on its length. The second set of values has scattering in proportion to the density of states, which in doped crystals missed measurements by more, nearly always falling short, and sometimes had the wrong sign.", "The highest power factor is sought among the dopings of 10¹⁷ to 10²¹ per cm³ that give the coefficient the carriers' own sign, and leave the Fermi level within 0.5 eV of the gap.", "Doping only moves the Fermi level in the static crystal's bands, which is crude at 10²¹ per cm³. Phonon drag and polarons are left out, and whether the crystal can be so doped or so heated isn't calculated.", "The remaining notes are on the crystal's structure and ground state.", "Without spin–orbit coupling, the gap in r²SCAN+rVV10 of a halide of Tl or Pb is typically about 10% too narrow."], "structure": {"cell": {"a": 12.064, "b": 12.419, "c": 4.135, "beta": 97.69}, "sites": [["N", "4g", 0, 0.2146, 0], ["H", "8j", 0.1475, 0.2228, 0.8], ["H", "8j", 0.1551, 0.4202, 0.7921], ["Pb", "2a", 0, 0, 0], ["C", "4g", 0, 0.4405, 0], ["C", "8j", 0.0823, 0.2701, 0.8902], ["C", "8j", 0.0856, 0.3815, 0.8858], ["Br", "4i", 0.1825, 0, 0.5722]], "relaxed_in": "r²SCAN+rVV10", "starting_structure": "a measured one from the Crystallography Open Database"}, "values": {"net_doping_per_cm3": [1e+18, 1e+19, 1e+20, 1e+21], "seebeck_coefficient_microvolt_per_K": {"300 K": [690, 492, 295, 104], "600 K": [736, 538, 339, 135], "900 K": [752, 554, 354, 148]}, "seebeck_coefficient_with_scattering_by_density_of_states_microvolt_per_K": {"300 K": [651, 454, 261, 108], "600 K": [744, 546, 349, 161], "900 K": [776, 577, 379, 180]}, "seebeck_coefficient_by_axis_microvolt_per_K": {"best conducting": {"300 K": [692, 494, 298, 109], "600 K": [741, 542, 343, 140], "900 K": [755, 557, 358, 151]}, "second": {"300 K": [null, null, null, null], "600 K": [null, null, null, null], "900 K": [null, null, null, null]}, "third": {"300 K": [null, null, null, null], "600 K": [null, null, null, null], "900 K": [null, null, null, null]}}, "conductivity_over_relaxation_time_1e18_per_ohm_m_s": {"300 K": [0.01, 0.1, 1.0, null], "600 K": [0.0079, 0.079, 0.78, 6.8], "900 K": [0.0065, 0.064, 0.64, 5.7]}, "conductivity_over_relaxation_time_by_axis_1e18_per_ohm_m_s": {"best conducting": {"300 K": [0.022, 0.22, 2.2, 19], "600 K": [0.017, 0.17, 1.7, 15], "900 K": [0.014, 0.14, 1.4, 13]}, "second": {"300 K": [null, null, null, null], "600 K": [null, null, null, null], "900 K": [null, null, null, null]}, "third": {"300 K": [null, null, null, null], "600 K": [null, null, null, null], "900 K": [null, null, null, null]}}, "fermi_level_below_the_valence_band_top_eV": {"300 K": [-0.15, -0.09, -0.03, 0.06], "600 K": [-0.35, -0.23, -0.11, 0.03], "900 K": [-0.56, -0.38, -0.2, 0.0]}, "conductivity_mass_in_electron_masses": {"300 K": [2.7, 2.7, 2.8, null], "600 K": [3.6, 3.6, 3.6, 4.1], "900 K": [4.4, 4.4, 4.4, 5.0]}, "seebeck_mass_in_electron_masses": {"300 K": [4.6, 4.6, 4.6, 3.8], "600 K": [3.3, 3.3, 3.2, 2.6], "900 K": [2.5, 2.5, 2.4, 2.0]}, "highest_power_factor_over_relaxation_time_1e10_W_per_m_K2_s": {"300 K": null, "600 K": 14, "900 K": 14}, "doping_at_that_power_factor_per_cm3": {"300 K": null, "600 K": 5e+20, "900 K": 6e+20}, "seebeck_coefficient_at_that_power_factor_microvolt_per_K": {"300 K": null, "600 K": 194, "900 K": 198}, "gap_of_these_bands_eV": 2.97}, "ground_state": {"method": "r²SCAN+rVV10", "program": "dft", "energy_above_hull_meV_per_atom": 192, "magnetic_order": "none"}, "notes_on_the_results": {"notes": ["The bands are r²SCAN's, corrected by a fit to HSE06's own levels at 54 k-points. Near the edges the fit misses a point that is left out of it by about 1 meV, on average.", "The bands have a gap of 2.97 eV, against a gap of 2.27 eV in r²SCAN with spin–orbit coupling.", "Within 0.3 eV of their top, the valence bands have maxima at a point near k = (0.75, 0, −0.15) (2 valleys). Here k is in the reciprocal axes of the conventional cell. Valleys with a barrier of under 15 meV between them count as one. Where two bands cross, the interpolation can make the crossing look like a valley.", "The sums count the calculated bands' states within 1.2 eV of the band edges, with BoltzTraP2's limit on the Fermi function's argument (fd._FD_XMAX) set to 60. For the second set, our script finds the mean squared velocity at each energy in bins of 0.005 meV, on up to eight randomly shifted k-meshes.", "BoltzTraP2 interpolated the bands from 2,792 k-points that symmetry leaves distinct, and misses further points near the edges by about 1 meV. The crystal's lattice planes lie up to 8.6 Å apart, so each k-point near a band edge was put on a line of 16 across the zone, at right angles to those planes. As a check, the sums were repeated with lines of half as many, with other random shifts. That changes the given tables of Seebeck coefficients and conductivities by 5% or less, with a coefficient's size taken as at least 86 μV/K and at most 500. Any that it changes by over 5%, or doesn't give, is null, as is an axis's coefficient wherever its conductivity is. So is any mass or power factor that rests on one, or itself changes by over 10%, or whose best doping isn't settled."]}, "run_times": {"this_property": ["r²SCAN single point (23 atoms, 40 k-points): 11 s on 4 vCPUs (AMD EPYC).", "r²SCAN single point (23 atoms, 135 k-points): 8 s on 16 vCPUs (AMD EPYC).", "r²SCAN single point with band energies, 3 runs (23 atoms, 40 k-points): from 7 s (bands at 40 k-points) to 12 s (bands at 34 k-points) on 16 vCPUs (AMD EPYC), summing to 27 s.", "r²SCAN+SOC single point with band energies, 5 runs (23 atoms, 40 k-points): from 12 s (bands at 6 k-points) to 36 s (bands at 107 k-points) on 16 vCPUs (AMD EPYC), summing to 1.9 min.", "Gaussian-process model of a hybrid's correction to the bands, 3 runs: 1 s each on 4 vCPUs (Intel Xeon), summing to 3 s.", "HSE06+SOC single point with band energies, 2 runs (23 atoms, 12 k-points, light settings): 99 s (bands at 20 k-points) and 2.5 min (bands at 28 k-points) on 16 vCPUs (AMD EPYC).", "r²SCAN+SOC single point with band energies, 16 runs (23 atoms, 40 k-points): from 40 s (bands at 161 k-points) to 2.6 min (bands at 160 k-points) on 16 vCPUs (Intel Xeon), summing to 25 min.", "BoltzTraP2, band interpolation and Boltzmann transport, 2 runs (23 atoms, 6 bands): 14 s (1,348 irreducible k-points) and 57 s (2,792 irreducible k-points) on 4 vCPUs (AMD EPYC).", "BoltzTraP2, band interpolation and search for valleys (23 atoms, 6 bands, 226 irreducible k-points): 3 s on 4 vCPUs (AMD EPYC).", "Together these used 8.5 vCPU-hours."]}}